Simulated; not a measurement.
{"formula": "HfTa2Ru3", "space_group": "Cmmm", "property": "Mössbauer parameters", "of": {"nucleus": "99Ru"}, "method": {"name": "r²SCAN", "program": "dft", "known_error": "In our tests its isomer shifts missed 11 measured ones by 0.06 mm/s on average, of a range of 1.9."}, "notes": ["The parameters are for atoms at rest. Velocities are for the γ ray of 89.4 keV. The coupling is eQVzz, for the excited level's tabulated quadrupole moment Q of +231 mb (Stone, IAEA, INDC(NDS)-0833, 2021). A site's number counts its element's sites in the structure's order.", "The hyperfine field rests on the calculated magnetic order, leaves out its orbital and dipolar parts, which can be as large, and isn't given as a value. In our tests on two oxides, with parallel spins, it was 0.9 and 2.9 times the measured one.", "The isomer shift is against Ru metal, from the density at the nucleus by a straight line that is fitted to the measured shifts of 11 sites. Four of those are complex ions, which we calculated in salts of our own choice. We haven't compared this nucleus's calculated couplings with measured ones.", "Spin–orbit coupling is left out, which can move the gradients at and beside Hf and Ta. In our tests it moved some heavy elements' by next to nothing, and Bi's in Bi₂Se₃ by over half.", "The gradients are those of the magnetic state, whose order, uneven filling of the orbitals or slight distortion can give a site a gradient or an asymmetry that the structure's symmetry forbids.", "The remaining notes are on the crystal's structure and ground state.", "The magnetic orders were compared without spin–orbit coupling, which is strong on Ru, and can change which is lowest."], "caution": "The crystal's structure or ground state is in some doubt; see the notes after the results.", "values": {"sites": {"Ru1": {"isomer_shift_mm_per_s": -0.06, "quadrupole_coupling_mm_per_s": 0.18, "Vzz_1e21_V_per_m2": 2.3, "asymmetry": 0.1, "Vzz_axis": "along a", "contact_hyperfine_field_T": null}, "Ru2": {"isomer_shift_mm_per_s": -0.03, "quadrupole_coupling_mm_per_s": 0.11, "Vzz_1e21_V_per_m2": 1.38, "asymmetry": 0.46, "Vzz_axis": "along b", "contact_hyperfine_field_T": null}}, "mean_isomer_shift_mm_per_s": -0.04}, "structure": {"cell": {"a": 4.519, "b": 13.54, "c": 3.156}, "sites": [["Hf", "2a", 0, 0, 0], ["Ta", "4i", 0, 0.3316, 0], ["Ru", "2c", 0.5, 0, 0.5], ["Ru", "4j", 0, 0.1693, 0.5]], "relaxed_in": "r²SCAN", "starting_structure": "a calculated one, made by putting other elements into a structure from the Materials Project or the Crystallography Open Database and relaxing it with the learned potential PET-OMat"}, "ground_state": {"method": "r²SCAN", "program": "dft", "energy_above_hull_meV_per_atom": 70, "magnetic_order": "ferromagnetic"}, "notes_on_the_results": {"notes": ["At Ru1 the calculation gives a contact hyperfine field of +3.3 T, counted as positive along the crystal's net spin moment.", "At Ru2 the calculation gives a contact hyperfine field of +3.5 T, counted as positive along the crystal's net spin moment.", "By Löwdin's projections, Ru1's d orbitals hold 7.38 electrons, and dxy + dx²−y² − (dxz + dyz)/2 − dz² is −0.08, with z along the axis of Vzz; Ru2's d orbitals hold 7.36 electrons, and dxy + dx²−y² − (dxz + dyz)/2 − dz² is −0.03, with z along the axis of Vzz. These counts move charge from anions to cations, so they compare only between sites with like neighbours, and to about 0.03 electron. A positive imbalance makes Vzz more positive, but uneven p orbitals, which aren't counted, often outweigh it.", "The remaining notes are on the crystal's structure and ground state.", "The crystal's relaxation began in space group Pmma with 12 atoms in the primitive cell, and ended within 0.03 Å of the higher symmetry of space group Cmmm.", "DFT often gives a metal weak moments that the real one lacks, so this one's may not be real."]}, "run_times": {"this_property": ["r²SCAN single point with electric field gradients, 2 runs (12 atoms, spin-polarised): 43 s (468 k-points) and 64 s (952 k-points) on 16 vCPUs (AMD EPYC).", "r²SCAN single point (12 atoms, 504 k-points, spin-polarised): 61 s on 16 vCPUs (AMD EPYC).", "Together these used 45 vCPU-minutes."]}}